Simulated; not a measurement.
{"formula": "Rb2Pb2Te2S", "space_group": "C2/m", "property": "refractive index and optical absorption", "method": {"name": "r²SCAN with spin–orbit coupling, by independent particles, with the shift that would give HSE06's gap without the coupling, and without excitons, local fields or phonons", "program": "our DFT code", "known_error": "In our tests it missed 15 measured gaps of compounds of Tl, Pb or Bi by 0.4 eV on average, mostly too low, and eight refractive indices were 4% too high."}, "notes": ["Each transition is smeared by 0.1 eV, which limits how well an onset is placed.", "The remaining notes are on the crystal's structure and ground state.", "Without spin–orbit coupling, the gap in r²SCAN+rVV10 of a compound of Pb, Bi or Po can be far wider than the real one, as it is in PbTe and Bi₂Te₃.", "With spin–orbit coupling a gap in r²SCAN+rVV10 is usually too narrow, so it needn't be nearer the real one than the gap without."], "caution": "Some of these results are doubtful; see the notes after them.", "values": {"refractive_index_at_long_wavelengths": 2.86, "electronic_permittivity": 8.17, "refractive_index_at_589_nm": 2.75, "refractive_index_at_589_nm_by_polarisation": {"at 16° from a": 2.46, "along b": 2.81, "at 46° from c": 2.96}, "birefringence_at_long_wavelengths": 0.492, "birefringence_at_589_nm": 0.503, "abbe_number": null, "onset_of_direct_absorption_at_1_per_μm_eV": 1.15, "onset_above_band_gap_eV": 0.2, "onset_of_direct_absorption_at_10_per_μm_eV": 1.68, "direct_absorption_at_589_nm_per_μm": 12, "efficiency_of_an_ideal_solar_cell_0.5_μm_thick_by_direct_absorption_percent": 25.6}, "structure": {"cell": {"a": 16.154, "b": 4.927, "c": 8.149, "beta": 120.2}, "sites": [["Rb", "4i", 0.4619, 0, 0.6957], ["Pb", "4i", 0.1909, 0, 0.1064], ["Te", "4i", 0.1631, 0, 0.7063], ["S", "2a", 0, 0, 0]], "relaxed_in": "r²SCAN+rVV10", "starting_structure": "a calculated one from the Alexandria database"}, "ground_state": {"method": "r²SCAN+rVV10", "program": "our DFT code", "energy_above_hull_meV_per_atom": 71, "magnetic_order": "none"}, "repeats": [{"of": "an absorption spectrum with spin–orbit coupling", "report": ["It gave no result. VASP could not calculate the spectrum."]}], "notes_on_the_results": {"notes": ["Every transition is moved up by 0.19 eV, which without the coupling would make the least direct gap 1.58 eV, as in HSE06. The coupling narrows r²SCAN's least direct gap by 0.43 eV, to 0.97 eV, which the shift makes 1.15 eV. It narrows r²SCAN's band gap by 0.54 eV, and the same change turns the 1.49 eV in HSE06 into 0.95 eV.", "The polarisations' onsets lie close together: their spread, from where one reaches 1 per μm to where all do, is 0.05 eV.", "Up to 8 eV, the mean ε₂, smoothed by 0.1 eV, has peaks of 4.5 at 1.9 eV and 10 at 3.9 eV.", "Light of 589 nm lies above the direct gap, so the index there is the real part of a complex one, which we haven't tested and which can change fast with the wavelength. The mean index rises by 0.1446 from 656 to 486 nm, for an Abbe number of 12.2, which doesn't count, since the crystal absorbs at or near those wavelengths.", "Sunlight (AM1.5G) offers 50.8 mA/cm² above the band gap of 0.95 eV, of which a film 500 nm thick on a mirror, with no reflection at its front, absorbs 42.1 by direct transitions. With only the radiative loss of a perfect absorber with that gap, a film's efficiency would be 25.6%.", "Without the coupling, by the same functional and shift, absorption would reach 1 per μm at 1.64 eV, which is 0.15 eV above its band gap of 1.49 eV; the spread between polarisations would be 0.29 eV; at 589 nm the absorption would be 15 per μm and the index 3.39; a film's efficiency would be 26.9%."]}, "run_times": {"this_property": ["Our DFT code, r²SCAN single point, 2 runs (7 atoms): 16 s (45 k-points) and 23 s (135 k-points) on 4 vCPUs (Intel Xeon).", "Our DFT code, r²SCAN single point with band energies, 3 runs (7 atoms, 45 k-points): from 14 s (bands at 11 k-points) to 37 s (bands at 87 k-points) on 4 vCPUs (Intel Xeon), summing to 76 s.", "Our DFT code, HSE06 single point with band energies (7 atoms, 48 k-points, bands at 6 k-points): 24 s on 16 vCPUs (Intel Xeon).", "Our DFT code, r²SCAN+SOC single point with band energies (7 atoms, 45 k-points, with a search for the band edges over many further k-points): 13 s on 16 vCPUs (Intel Xeon).", "Our DFT code, r²SCAN+SOC single point with independent-particle optics (7 atoms, 225 k-points, 1,800-point k-mesh for the optics, 180 bands): 8.7 min on 16 vCPUs (Intel Xeon).", "Our DFT code, r²SCAN single point with independent-particle optics (7 atoms, 225 k-points, 1,800-point k-mesh for the optics, 90 bands): 67 s on 16 vCPUs (Intel Xeon).", "Our DFT code, r²SCAN single point with independent-particle optics (7 atoms, 60 k-points, 30-point k-mesh for the optics, 90 bands, k·p interpolation between the k-points): 82 s on 4 vCPUs (Intel Xeon).", "Together these used 3.0 vCPU-hours."]}}